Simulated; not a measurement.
{"formula": "K3CaF6", "space_group": "P2_1/c", "property": "electric field gradients and quadrupole couplings", "method": {"name": "r²SCAN", "program": "dft", "known_error": "In our tests on 74 crystals, none a known magnet or with a U, 83 quadrupole couplings lay typically 10% from the measured ones, but small ones can be far off, and in four salts with nearly degenerate d orbitals Fe's Mössbauer splittings were mostly 1.6 to 3 times too large."}, "notes": ["The gradients are for atoms at rest. Vzz is the tensor's principal value of largest size. A coupling is the size of eQVzz/h, for the isotope's tabulated quadrupole moment Q (Stone, IAEA, INDC(NDS)-0833, 2021). A site's number counts its element's sites in the structure's order.", "The gradients are those of the magnetic state, whose order, uneven filling of the orbitals or slight distortion can give a site a gradient or an asymmetry that the structure's symmetry forbids. Where it makes a site's atoms differ, the largest is given. An NQR line leaves out the hyperfine field of that order, which would split it.", "The remaining notes are on the crystal's structure and ground state.", "r²SCAN can give a metal moments that are too large, or that the real one lacks, and can choose the wrong order."], "caution": "Some of these results are doubtful; see the notes after them.", "values": {"sites": {"K1": {"Vzz_1e21_V_per_m2": -1.28, "asymmetry": 0.84, "Vzz_axis": "at 52° to its shortest bond (to F)", "isotope": "39K", "quadrupole_coupling_size_MHz": 1.86, "highest_NQR_line_MHz": 1.03}, "K2": {"Vzz_1e21_V_per_m2": 2.53, "asymmetry": 0.32, "Vzz_axis": "at 88° to its shortest bond (to F)", "isotope": "39K", "quadrupole_coupling_size_MHz": 3.68, "highest_NQR_line_MHz": 1.87}, "Ca": {"Vzz_1e21_V_per_m2": -2.17, "asymmetry": 0.98, "isotope": "43Ca", "quadrupole_coupling_size_MHz": 2.14, "highest_NQR_line_MHz": 0.411}, "F1": {"Vzz_1e21_V_per_m2": 5.75, "asymmetry": 0.2}, "F2": {"Vzz_1e21_V_per_m2": 7.41, "asymmetry": 0.08}, "F3": {"Vzz_1e21_V_per_m2": 9.62, "asymmetry": 0.08}}}, "structure": {"cell": {"a": 6.481, "b": 6.669, "c": 10.624, "beta": 126.46}, "sites": [["K", "2a", 0, 0, 0], ["K", "4e", 0.2686, 0.0556, 0.7503], ["Ca", "2d", 0.5, 0, 0.5], ["F", "4e", 0.1291, 0.0835, 0.2761], ["F", "4e", 0.3069, 0.698, 0.0733], ["F", "4e", 0.3939, 0.2329, 0.0821]], "relaxed_in": "r²SCAN", "starting_structure": "a calculated one from the Alexandria database"}, "ground_state": {"method": "r²SCAN", "program": "dft", "energy_above_hull_meV_per_atom": 93, "magnetic_order": "ferromagnetic", "kind_of_order_is_decided_in_this_method": false}, "notes_on_the_results": {"notes": ["At Ca, F1, F2 and F3, a coarser mesh of k-points may change the gradient by up to a quarter, or by 0.04 × 10²¹ V/m² where it is small.", "Where the asymmetry is near 1, Vzz's sign and axis say little.", "The remaining notes are on the crystal's structure and ground state.", "The magnetic order is undecided, since the lowest states are too close to rank with confidence.", "The crystal's carriers and moments are those of holes in its anions' p bands. A functional without exact exchange spreads such holes too far, and so can a hybrid on the same symmetric structure. A real crystal would probably trap them, on single anions or in bonds between two, and not be a magnetic metal."]}, "run_times": {"this_property": ["r²SCAN single point with electric field gradients, 2 runs (20 atoms, spin-polarised): 2.2 min (240 k-points) and 2.8 min (500 k-points) on 16 vCPUs (Intel Xeon)."]}}